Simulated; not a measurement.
{"formula": "Ag7PbP3S12", "space_group": "P2_1/c", "property": "relaxed structure and ground state", "method": {"name": "r²SCAN+rVV10", "program": "dft", "spin_orbit_shift_from": {"band gap": "r²SCAN+rVV10+SOC", "formation energy": "r²SCAN+rVV10+SOC"}, "in_general": "The crystal is relaxed with density functional theory in a plane-wave PAW code, using r²SCAN+rVV10, with spin. That is r²SCAN, a meta-GGA functional, with the nonlocal rVV10 term for dispersion forces. DFT starts from a learned potential's guess (PET-MAD or PET-OMat) where that lies near the starting structure, and from the starting structure too where the guess goes far. A few collinear magnetic orders are tried wherever a moment survives, and the relaxation keeps the starting symmetry unless such an order lowers it. All this is at 0 K, for perfectly ordered crystals, without zero-point energy, spin–orbit coupling or a Hubbard U."}, "caution": "Some of these results are doubtful; see the notes after them.", "structure": {"cell": {"a": 10.776, "b": 9.77, "c": 21.185, "beta": 118.89}, "sites": [["Ag", "4e", 0.0179, 0.1098, 0.427], ["Ag", "4e", 0.0394, 0.6071, 0.564], ["Ag", "4e", 0.3276, 0.1168, 0.245], ["Ag", "4e", 0.3311, 0.7148, 0.082], ["Ag", "4e", 0.3539, 0.6421, 0.916], ["Ag", "4e", 0.3785, 0.5133, 0.5293], ["Ag", "4e", 0.39, 0.0983, 0.7584], ["Pb", "4e", 0.0662, 0.5315, 0.2829], ["P", "4e", 0.025, 0.7463, 0.4154], ["P", "4e", 0.3127, 0.745, 0.7309], ["P", "4e", 0.3347, 0.2474, 0.4062], ["S", "4e", 0.0881, 0.2445, 0.6948], ["S", "4e", 0.1149, 0.2482, 0.046], ["S", "4e", 0.1196, 0.234, 0.3519], ["S", "4e", 0.1374, 0.5622, 0.4335], ["S", "4e", 0.1745, 0.6016, 0.9596], ["S", "4e", 0.1956, 0.7088, 0.782], ["S", "4e", 0.2423, 0.582, 0.1669], ["S", "4e", 0.2862, 0.5849, 0.6602], ["S", "4e", 0.3806, 0.0649, 0.8733], ["S", "4e", 0.4061, 0.2496, 0.0145], ["S", "4e", 0.4307, 0.0924, 0.3794], ["S", "4e", 0.48, 0.2438, 0.1935]], "relaxed_in": "r²SCAN+rVV10", "starting_structure": "a measured one from the Crystallography Open Database", "before_relaxation": {"space_group": "P2_1/c", "cell": {"a": 10.74, "b": 9.899, "c": 21.078, "beta": 118.68}, "sites": [["Ag", "4e", 0.0198, 0.1054, 0.4298], ["Ag", "4e", 0.0321, 0.6089, 0.5712], ["Ag", "4e", 0.3215, 0.1099, 0.2414], ["Ag", "4e", 0.3365, 0.6953, 0.0858], ["Ag", "4e", 0.3581, 0.6426, 0.9187], ["Ag", "4e", 0.3824, 0.5097, 0.5307], ["Ag", "4e", 0.3886, 0.1053, 0.7566], ["Pb", "4e", 0.0662, 0.5434, 0.2809], ["P", "4e", 0.0272, 0.7434, 0.417], ["P", "4e", 0.3133, 0.7493, 0.732], ["P", "4e", 0.3305, 0.2486, 0.4052], ["S", "4e", 0.0863, 0.2434, 0.6935], ["S", "4e", 0.1126, 0.2418, 0.0444], ["S", "4e", 0.115, 0.2376, 0.3516], ["S", "4e", 0.1424, 0.567, 0.4332], ["S", "4e", 0.173, 0.6031, 0.9599], ["S", "4e", 0.1973, 0.7095, 0.7837], ["S", "4e", 0.2389, 0.5788, 0.1696], ["S", "4e", 0.286, 0.5947, 0.66], ["S", "4e", 0.3788, 0.0693, 0.8726], ["S", "4e", 0.4021, 0.2494, 0.0137], ["S", "4e", 0.4211, 0.092, 0.3771], ["S", "4e", 0.4795, 0.2376, 0.1927]]}}, "values": {"volume_Å3_per_atom": 21.23, "density_g_per_cm3": 4.9, "formation_energy_eV_per_atom": -0.301, "cohesive_energy_eV_per_atom": 3.47, "band_gap_eV": 1.93, "least_direct_gap_eV": 1.93, "formation_energy_with_spin_orbit_eV_per_atom": -0.288, "band_gap_with_spin_orbit_eV": 1.68, "magnetic_order": "none"}, "measured": ["The calculation began from the structure of COD 4344998 (Fan et al., Inorganic Chemistry, 2017, doi:10.1021/acs.inorgchem.6b02667)."], "notes_on_the_results": {"notes": ["Relaxed Ag₇PbP₃S₁₂: space group P2_1/c, 92 atoms in the primitive cell, 21.23 Å³ per atom, 4.90 g/cm³", "Neighbours: Ag1 and Ag3 have 4 S at 2.52 to 2.67 Å and 1 Ag at 2.84 to 2.86 Å [AgS₄, with angles of 90 to 126°]. Ag2 has 5 S (3 at 2.46 to 2.54 and 2 at 3.39 to 3.43 Å) and 2 Ag at 2.86 and 3.20 Å [1 more S at 3.63 Å]. Ag4 has 4 S at 2.56 to 2.76 Å and 1 Ag at 3.02 Å [AgS₄, with angles of 74 to 134°]. Ag5 has 4 S at 2.51 to 2.68 Å [AgS₄, with angles of 92 to 127°]. Ag6 has 3 S (1 at 2.45, 1 at 2.46 and 1 at 2.62 Å) and 1 Ag at 3.02 Å [AgS₃, flat, with angles of 100, 103 and 157°]. Ag7 has 5 S (3 at 2.51 to 2.55 and 2 at 3.06 to 3.19 Å) and 1 Ag at 2.84 Å [1 more S at 3.58 Å]. Pb has 8 S at 2.90 to 3.41 Å [1 more S at 3.79 Å]. P1, P2 and P3 have 4 S at 2.03 to 2.10 Å. S1 has 1 P at 2.05 Å, 2 Ag at 2.64 and 3.19 Å and 2 Pb at 2.92 and 3.35 Å. S2, S10 and S12 have 1 P at 2.03 to 2.04 Å and 2 Ag at 2.51 to 2.67 Å. S3 has 1 P at 2.03 Å, 2 Ag at 2.62 and 3.39 Å and 2 Pb at 3.18 and 3.25 Å. S4 and S9 have 1 P at 2.10 Å, 2 Ag at 2.45 to 2.54 Å and 1 Pb at 2.92 to 3.12 Å. S5, S7 and S11 have 1 P at 2.06 to 2.07 Å and 3 Ag at 2.52 to 2.74 Å. S6 has 1 P at 2.05 Å, 1 Ag at 2.59 Å and 2 Pb at 2.90 and 3.41 Å. S8 has 1 P at 2.09 Å and 4 Ag at 2.46 to 3.06 Å. The shortest Ag–P distance is 3.28 Å, Pb–P 3.70 Å and Ag–Pb 3.98 Å.", "DFT ends in this structure both from the starting structure and from a learned potential's guess.", "Formation energy: −0.301 eV per atom, from fcc Ag (space group Fm-3m), fcc Pb (space group Fm-3m), black P (space group Cmce; measured enthalpies usually start from red P or else from white P, which lies higher) and orthorhombic S₈ (space group Fddd).", "Magnetism: no moments survive from a start with parallel spins.", "Band gap (r²SCAN+rVV10): 1.93 eV, direct, at the zone-boundary point k = (0.5, 0, 0). The valence bands are as high at a point near k = (0.16, 0, 0.07), to within 0.01 eV. Here k is in the reciprocal axes of the conventional cell.", "Band gap in r²SCAN+rVV10, with spin–orbit coupling: 1.68 eV, against 1.93 eV without it. The edges weren't searched for, so the gap with it may be narrower. With it the gap is direct, or nearly so.", "In r²SCAN+rVV10 the coupling raises the formation energy by 0.013 eV per atom, to −0.288."], "on_the_method": {"caveats": ["The edges weren't searched for, so the gap with spin–orbit coupling may be narrower. With it the gap is direct, or nearly so."]}}, "run_times": {"this_calculation": ["The learned potential PET-MAD, first guess at the structure, which DFT may not use (92 atoms): 18 s on 4 vCPUs (Intel Xeon).", "r²SCAN+rVV10 single point, 4 runs (92 atoms): from 15 s (4 k-points) to 2.6 min (8 k-points, spin-polarised) on 16 vCPUs, summing to 5.5 min.", "r²SCAN+rVV10 relaxation, 2 runs (92 atoms): 2.0 min (8 k-points, 8 steps) and 2.1 min (4 k-points, 7 steps) on 16 vCPUs.", "r²SCAN+rVV10 single point with band energies, 2 runs (92 atoms, 8 k-points): 85 s (bands at 24 k-points) and 3.1 min (bands at 39 k-points) on 16 vCPUs (AMD EPYC).", "r²SCAN+rVV10+SOC single point with band energies (92 atoms, 4 k-points, bands at 12 k-points): 3.5 min on 16 vCPUs (AMD EPYC).", "Together these used 4.7 vCPU-hours."]}}